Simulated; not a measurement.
{"material": "amorphous Sb₂₀Ge₁₄Se₅₀Te₁₆", "nominal_atomic_percent": {"Ge": 14.0, "Sb": 20.0, "Se": 50.0, "Te": 16.0}, "how_its_cells_were_made": "A learned potential (a NEP) cooled 6 melts of about 100 atoms (starting temperature 1200 K) at 0.7 K/ps, under 0.3 GPa, and another, PET-MAD, annealed them. VASP, in r²SCAN+rVV10 without spin, then relaxed each glass's atoms and volume at 0 K. The melts were cooled under a load, which was chosen to bring six trial glasses near their measured densities. So fast a quench leaves more disorder than a real glass has, and the composition may really crystallise or unmix.", "cell": "Number 5 of 6. One cell's values scatter about the glass's.", "atoms_in_the_cell": {"Ge": 14, "Sb": 20, "Se": 50, "Te": 16}, "structure": {"method": "A learned potential's quench, last relaxed in r²SCAN+rVV10 by our DFT code.", "cubic_cell_side_angstrom": 14.841, "positions_angstrom": {"Ge": [[7.85, 8.94, 8.94], [3.0, 9.85, 6.42], [0.75, 9.15, 8.61], [7.25, 1.95, 11.17], [1.02, 2.77, 13.3], [11.68, 13.58, 6.46], [12.3, 8.0, 3.46], [1.46, 4.1, 9.73], [6.58, 10.32, 5.74], [8.5, 11.39, 14.78], [5.74, 1.29, 7.76], [13.42, 10.23, 11.6], [7.15, 5.26, 13.1], [2.77, 3.19, 7.07]], "Sb": [[12.86, 5.16, 1.4], [0.5, 5.25, 4.86], [2.26, 13.17, 12.56], [6.14, 9.97, 2.2], [12.04, 2.18, 12.84], [11.77, 4.96, 6.97], [1.42, 8.28, 1.97], [10.24, 12.08, 3.31], [6.18, 2.1, 14.75], [12.35, 1.25, 8.5], [9.13, 4.88, 10.03], [7.82, 2.39, 5.42], [5.04, 8.08, 10.54], [9.01, 6.77, 4.02], [13.81, 11.32, 4.73], [5.94, 13.1, 12.22], [1.64, 1.4, 4.06], [11.85, 13.17, 12.32], [9.63, 8.48, 12.49], [2.87, 8.54, 13.44]], "Se": [[2.88, 11.48, 14.49], [10.76, 14.43, 4.41], [14.16, 8.73, 4.73], [6.44, 7.5, 12.79], [11.06, 2.5, 6.57], [3.0, 4.31, 5.0], [8.54, 9.4, 1.25], [6.45, 3.51, 7.33], [9.46, 11.12, 12.62], [7.26, 0.05, 6.46], [13.86, 4.05, 13.09], [0.89, 9.99, 10.9], [4.88, 11.06, 7.2], [6.54, 10.19, 10.44], [6.38, 7.11, 8.53], [0.44, 3.26, 7.71], [5.52, 0.69, 10.07], [12.23, 5.66, 3.93], [10.5, 14.24, 8.42], [10.39, 8.87, 4.54], [6.2, 11.93, 14.67], [12.25, 11.73, 10.18], [0.5, 8.18, 14.29], [2.71, 7.97, 7.9], [8.52, 10.28, 7.09], [8.03, 1.02, 13.21], [3.3, 9.48, 4.14], [6.82, 11.86, 3.97], [9.13, 2.25, 9.83], [1.6, 2.14, 11.09], [13.6, 0.3, 11.88], [3.49, 0.92, 7.03], [12.6, 11.35, 2.4], [12.33, 7.8, 1.1], [9.49, 5.1, 12.61], [3.98, 11.83, 11.11], [1.14, 5.7, 2.38], [0.09, 14.28, 3.45], [1.07, 11.07, 7.19], [3.84, 7.88, 0.91], [9.93, 8.33, 9.9], [3.69, 4.38, 8.88], [13.51, 11.58, 13.56], [11.69, 11.23, 6.34], [13.8, 7.66, 8.59], [5.95, 3.91, 11.54], [4.23, 14.77, 13.19], [9.67, 13.2, 0.97], [6.87, 4.64, 0.5], [13.78, 14.59, 6.92]], "Te": [[12.42, 7.95, 12.31], [10.42, 3.66, 1.12], [2.87, 1.37, 1.49], [7.25, 0.73, 2.09], [11.98, 1.45, 0.71], [1.92, 12.41, 3.55], [2.89, 4.12, 14.47], [14.13, 2.84, 3.98], [9.06, 5.86, 6.68], [0.77, 0.55, 14.68], [5.65, 2.49, 3.55], [0.83, 11.59, 1.17], [6.34, 7.95, 4.44], [0.58, 6.43, 10.54], [3.0, 5.78, 12.21], [11.91, 4.91, 9.79]]}}, "density": {"method": "The volume that VASP's r²SCAN+rVV10 gave after the learned potential's quench.", "known_error": "It was about 4% under the measured density in 32 chalcogenide glasses and films.", "g_per_cm3": 4.8}, "thermal_conductivity": {"method": "Calculated by the harmonic theory of Allen and Feldman, in r²SCAN+rVV10 without spin, by our plane-wave PAW DFT code. That relaxed the cell's atoms again at its volume, to 0.003 eV/Å, and found its force constants by perturbation theory, at 300 eV and Γ. They were interpolated to 4×4×4 wavevectors, with the long-ranged forces of the Born charges. A mode's diffusivity sums its couplings to the others by the heat flux, and we gave that sum's delta function a Gaussian's standard deviation of 0.33 meV, which is four spacings of the lower half of the modes. The modes have Bose–Einstein statistics, and the structure is frozen at every temperature. Anharmonicity, the long free paths of sound waves, any electrons' heat and a film's interfaces are left out.", "known_error": "It usually reads low, and it failed its check on changes. For about 35 chalcogenide glasses and films at room temperature, it gave a median of about 0.75 of the measured value, and 0.6 to 1.15 for eight in ten. Most bulk selenides read about 0.7, as did Ge₂Sb₂Te₅, the best-measured film, while one laboratory's films and two Te-rich glasses mostly read high. It followed the changes among bulk Ge–Ga–Se glasses, but among like tellurides it did worse than assuming none. Other temperatures are unchecked, and many such glasses soften or crystallise below 600 K.", "at_300_k_w_per_m_k": 0.14, "along_x_y_and_z_at_300_k_w_per_m_k": [0.126, 0.138, 0.156], "by_temperature_w_per_m_k": {"100 K": 0.129, "150 K": 0.135, "200 K": 0.138, "250 K": 0.139, "300 K": 0.14, "400 K": 0.141, "500 K": 0.141, "600 K": 0.141}}, "dielectric_response": {"method": "Perturbation theory in r²SCAN+rVV10 by our DFT code, on one shifted k-point, with the ions' part from the harmonic modes at Γ. One soft mode can dominate that part in a cell.", "known_error": "These weren't checked against measurements, and defect levels in a quenched cell's gap can inflate them. In 99 chalcogenide cells the electronic constant was a median 6% above that of a method in VASP, and the static one 9%. In this cell, the program warned that the k-points may be too few for this response.", "electronic_dielectric_constant": 9.1, "static_dielectric_constant": 19.6, "mean_born_charges_e": {"Ge": 2.57, "Sb": 2.89, "Se": -1.7, "Te": -0.54}}, "run_times": ["r²SCAN+rVV10 relaxation, perturbation theory with a field and Allen–Feldman sums in our DFT code (100 atoms): 3,320 s on 16 vCPUs (AMD EPYC)."]}